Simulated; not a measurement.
{"formula": "SrAg2TiS4", "space_group": "I222", "property": "orbital make-up of the electronic states", "method": {"name": "r²SCAN, with Löwdin's projections of the states", "program": "our DFT code", "known_error": "In our tests on 61 crystals, our DFT code and VASP agreed within 0.05 eV on a centre and 1 point on a share nine times in ten, but another choice of orbitals often changes a share by 10 to 60% of itself, and typically moves a centre by 0.1 eV, or by 0.3 for an early metal's d and 0.7 for a metal's p."}, "notes": ["Our DFT code projects the states on free atoms' orbitals, made orthogonal by Löwdin's method, and our own script averages over energy, so counts and shares are approximate.", "A shell's centre is the mean energy of the middle 80% of its filled states, over all its element's atoms, and its marks are the means around their 10% and 90% points. Its count includes its share of the bonds, so a formally empty shell has one too.", "Energies are from the valence-band top, and states are counted down to −12 eV, or −17 for Ti 3d and S 3p. A shell may have gaps between its marks, so its centre is a mean and needn't be a level. Weight in a distant band can pull a mark far out, and the centre too.", "The shares of the highest filled and the lowest empty state are means over any states that are degenerate with them. Those within 0.3 eV can differ, since a flatter band nearby can outweigh that state.", "The rest of the states lies in shells that aren't named, such as most elements' outer s, or in no orbital, as between the atoms. Most metals' empty p shells aren't projected on, so their neighbours' counts and shares take in part of that weight.", "The empty d shell of Sr is projected on for the shares, and not for the counts.", "The d shell of Sr is wide enough to take in part of the neighbours' states, so its weight in the filled states can be too high.", "The remaining notes are on the crystal's structure and ground state.", "r²SCAN puts Cu's and Ag's filled d levels too high, so such a compound's gap is typically 0.6 to 1.1 eV too narrow, and can close."], "structure": {"cell": {"a": 6.631, "b": 7.078, "c": 7.799}, "sites": [["Ag", "4i", 0, 0, 0.3118], ["Sr", "2b", 0.5, 0, 0], ["Ti", "2d", 0, 0.5, 0], ["S", "8k", 0.1899, 0.3065, 0.1687]], "relaxed_in": "r²SCAN", "starting_structure": "a calculated one from the Alexandria database"}, "values": {"filled_shells": {"Ag 4d": {"electrons_per_atom": 9.8, "centre_eV": -4.6, "lower_mark_eV": -5.8, "upper_mark_eV": -2.8}, "Ti 3d": {"electrons_per_atom": 2.6, "centre_eV": -3.72, "lower_mark_eV": null, "upper_mark_eV": -2.0}, "S 3p": {"electrons_per_atom": 4.9, "centre_eV": -3.79, "lower_mark_eV": -5.8, "upper_mark_eV": -2.0}}, "shares_within_0.3_eV_of_the_valence_band_top_percent": {"S 3p": 62, "Ag 4d": 25, "Ti 3d": 7, "the rest": 5}, "shares_within_0.3_eV_of_the_conduction_band_bottom_percent": {"Ti 3d": 74, "S 3p": 9, "Sr 4d": 5, "Ag 4d": 1, "the rest": 11}, "shares_of_the_highest_filled_state_percent": {"S 3p": 69, "Ag 4d": 27, "Ti 3d": 1, "the rest": 3}, "shares_of_the_lowest_empty_state_percent": {"Ti 3d": 85, "Sr 4d": 5, "Ag 4d": 1, "the rest": 9}}, "ground_state": {"method": "r²SCAN", "program": "our DFT code", "energy_above_hull_meV_per_atom": 17, "magnetic_order": "none"}, "notes_on_the_results": {"notes": ["Part of Ti 3d lies far down, among the s bands, which pull its lower mark down to −8.1 eV, so that isn't given as a value."]}, "run_times": {"this_property": ["Our DFT code, r²SCAN single point with density of states, 2 runs (8 atoms, 6×6×6 k-mesh, 12×12×12 k-mesh for the density of states): 31 to 36 s each on 16 vCPUs (AMD EPYC).", "Of these, the runs added for the analysis of the shells (methods run: r²SCAN) used 9.6 vCPU-minutes.", "Of these, the runs added for the analysis of the band edges (methods run: r²SCAN) used 8.3 vCPU-minutes.", "A calculation may also rest on runs that weren't added for it."]}}